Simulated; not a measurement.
{"formula": "InIrSe3", "space_group": "R-3", "property": "refractive index and optical absorption", "method": {"name": "r²SCAN by independent particles, moved to HSE06's gap, without excitons, local fields, phonons or spin–orbit coupling", "program": "dft", "known_error": "In our tests on 54 crystals with direct gaps over 1.2 eV, it missed the refractive index measured below the gap by 3% on average, while Abbe numbers were about a quarter too high, and absorption near the edge was often only half the measured."}, "notes": ["If p, d or f levels of Ir form a band edge, spin–orbit coupling mixes them, which can brighten a weak or forbidden transition, though not one that parity forbids, and can shrink the spread between polarisations.", "The onsets share the error of HSE06's gap. In our tests on nine compounds of Pd, Pt or Ir without moments, none an oxide, fluoride or chloride, HSE06 missed the measured gap by 0.3 eV on average, either way.", "Coordinates of k are in the reciprocal axes of the conventional cell."], "values": {"refractive_index_at_long_wavelengths": 3.7, "electronic_permittivity": 13.7, "refractive_index_at_589_nm": 4.72, "birefringence_at_long_wavelengths": 0.022, "birefringence_at_589_nm": 0.004, "abbe_number": null, "onset_of_direct_absorption_at_1_per_μm_eV": 1.32, "onset_above_band_gap_eV": 0.09, "onset_of_direct_absorption_at_10_per_μm_eV": 1.84, "direct_absorption_at_589_nm_per_μm": 31, "efficiency_of_an_ideal_solar_cell_0.5_μm_thick_by_direct_absorption_percent": 29.6}, "structure": {"cell": {"a": 6.605, "c": 17.804}, "sites": [["In", "6c", 0, 0, 0.128], ["Ir", "6c", 0, 0, 0.3423], ["Se", "18f", 0.0219, 0.3922, 0.9212]], "relaxed_in": "r²SCAN", "starting_structure": "a calculated one from the Alexandria database"}, "ground_state": {"method": "r²SCAN", "program": "dft", "energy_above_hull_meV_per_atom": 56, "magnetic_order": "none"}, "notes_on_the_results": {"notes": ["Every transition is moved up by 0.49 eV, which makes the least direct gap 1.28 eV, as in HSE06. The band gap in HSE06 is 1.23 eV, and without phonons nothing is absorbed between the two.", "The transition across r²SCAN's least direct gap, at a point near k = (0.2, 0.24, 0.98), is weak: its Kane energy 2|p|²/m is 0.19 eV, as a mean over polarisations (0.24 across c and 0.10 along c). The first transition at that point whose mean Kane energy is 1 eV or more lies 0.70 eV higher.", "Some polarisation reaches 1 per μm at 1.31 eV, and at 1.39 eV all of them do, a spread of 0.08 eV. By axis, it is first reached at 1.31 eV across c and 1.39 eV along c.", "Up to 8 eV, the mean ε₂, smoothed by 0.1 eV, has a peak of 17 at 2.9 eV.", "Light of 589 nm lies above the direct gap, so the index there is the real part of a complex one, which we haven't tested and which can change fast with the wavelength. The mean index doesn't rise from 656 nm to 486, where it is 4.88 and 4.06, so it has no Abbe number.", "Sunlight (AM1.5G) offers 38.4 mA/cm² above the band gap of 1.23 eV, of which a film 500 nm thick on a mirror, with no reflection at its front, absorbs 34.4. With only the radiative loss of a perfect absorber with that gap, a film's efficiency would be 29.6%.", "The remaining notes are on the crystal's structure and ground state.", "At its size, the gap in r²SCAN is typically 20 to 40% too narrow, by our tests, and can be under half the real one."]}, "run_times": {"this_property": ["HSE06 single point with band energies (10 atoms, 4×4×4 k-mesh, bands at 3 k-points): 54 s on 16 vCPUs (Intel Xeon).", "r²SCAN single point with independent-particle optics (10 atoms, 162 k-points, 81-point k-mesh for the optics, 131 bands, k·p interpolation between the k-points): 73 s on 4 vCPUs (Intel Xeon).", "r²SCAN single point with independent-particle optics (10 atoms, 162 k-points, 1 k-point for the optics, 25 empty bands): 23 s on 4 vCPUs (Intel Xeon).", "Together these used 21 vCPU-minutes."]}}